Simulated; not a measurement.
{"fragment": "Me-amd", "formula": "C4H9N2", "covered_by": "B*, 40 in the cell, or 23.6 a nm²", "abbreviations": {"Me-amd": "N,N'-dimethylacetamidinate, C4H9N2"}, "face": "Ru(10-15)", "about": "Part of a network of reactions for the thermal atomic layer deposition of Ru on itself. The slab was cut from the crystal at rev-vdW-DF2's lattice (a = 2.711, c = 4.276 Å), and is 7.2 Å thick, with its lowest 50% of atoms held. It has narrow (0001) terraces, between steps of both close-packed sorts. In rev-vdW-DF2's tests of this slab with Cl, CO and an adatom, a finer k-mesh than the energies' moved an energy of adsorption by up to 0.01 eV (0.6%), a wider cell (where the site was the same) by 0.01 eV (0.6%), and more held layers by 0.13 eV (7.0%), where the percentages are of those energies' mean size.", "method": "Plane-wave PAW DFT in our DFT code. rev-vdW-DF2 made the structures and vibrations, from starts that learned potentials proposed, and r²SCAN+rVV10, optB88-vdW and RPBE are single points on those structures. optB88-vdW is close kin to rev-vdW-DF2, so their agreement shows little. RPBE has no dispersion, so it binds large fragments too weakly, to the slab and to each other. A star marks what is adsorbed. Energies are electronic, with no zero-point energy unless they say so. PET-MAD ran with D3 dispersion. The slab is Ru100, with its lowest 50 atoms held, in a cell of 1.69 nm² by 27.5 Å, with a dipole correction. Its k-mesh is 2×2 shifted for structures and 2×2 shifted for energies, which are extrapolated from a Gaussian smearing of 0.2 eV. Each energy had a search for lower electronic states. rev-vdW-DF2's also tested for a magnet, and the other methods have spin only where it found one. In a bond or a structure the slab's atoms are marked (s) and the layer's (l), and z is from the slab's highest atom under the layer alone. Atoms count as bonded within 1.22 times the sum of their covalent radii plus 0.1 Å, and hollows of different stacking aren't told apart. Wavenumbers are with the slab held still, so by the reduced mass the stretch of a bond to one of its atoms is too low, by up to about half where that atom is much the lighter. The layer is held still too, so the stretch of a heavy atom's bond to one of its light atoms can be several times too low. The layer serves as the surface. Its atoms stay near their places in the lowest arrangement found in which all touch the slab, and none of the slab's moves by over about 1.8 Å. Each energy is taken against that layer alone. Whatever the equation names is added to the whole layer. Whether such a layer would form, or last at a process's temperature, isn't tested here.", "the_layer_alone_in_rev-vdW-DF2": {"copies_by_their_bonds": {"B to 2 Ru": 11, "B to 3 Ru": 11, "B to 4 Ru": 8, "B to 5 Ru": 6, "B to 6 Ru": 3, "B to 1 Ru": 1}, "contacts_of_bonding_length_between_copies": {"B–B": 59}, "copies_under_a_slab_atom": 5, "it_rebuilds_the_face": "It moves atoms of the slab by up to about 1.5 Å."}, "known_errors": ["Against 9 binding energies of H, O and small molecules on Ru, Rh and Ir, derived from measurements, the mean absolute error was 0.33 eV (29% of the mean size) in rev-vdW-DF2, 0.49 (43%) in r²SCAN+rVV10, 0.33 (29%) in optB88-vdW and 0.29 (25%) in RPBE. In rev-vdW-DF2, all of them were too strong. RPBE's error is mostly that of NH₃ and two alkanes, which it binds too weakly or not at all. In rev-vdW-DF2, 7 differences between them of over 0.2 eV (0.61 on average) were 25% off, and 100% had the right sign. So rev-vdW-DF2 missed our pass mark (0.2 eV and 25%, with differences under 50% off and 85% right in sign). Trends between faces are barely tested. No measured case had a halogen, a precursor or a large ligand, or was on Mo or a compound.", "That check is of clean faces. Among spectators only two values were checked, water's binding among O on Ru and CO's barrier to burning among O on Rh (with 0.44 of a layer, against the measured 0.5), and the mean absolute error was 0.18 eV (20% of the mean size) in rev-vdW-DF2, 0.33 (37%) in r²SCAN+rVV10, 0.18 (21%) in optB88-vdW and 0.27 (30%) in RPBE. These are too few for a pass.", "A lower arrangement may exist. A fragment that is no step's reactant has seldom had such a start.", "Of 161 random states and tops on covered faces, a search twice as long from another seed found one lower by over 0.1 eV for 29 (18%), by 1.12 eV at most, and only a higher one for 25. It found one for 1 of the 2 that had none.", "In 14 random cases with no spin in the narrower cells, VASP's r²SCAN+rVV10 gave the saddles' heights over their two ends within 0.008 eV of this program's on average (1.0% of their mean size), and 0.04 eV at worst."], "search": "The learned potential PET-MAD relaxed 112 starts, and then 96 changes to the lowest. Another learned potential relaxed the lowest again, with more starts. DFT relaxed 4 of the proposed structures.", "reaction": "4 CH4(g) + 2 NH3(g) → Me-amd* + 6.5 H2(g)", "its_energy_eV": {"covered": {"rev-vdW-DF2": 1.15, "r²SCAN+rVV10": 1.75, "optB88-vdW": 1.02, "RPBE": 3.01, "range": "1.99 eV, 115% of their mean size (0.73 eV without RPBE)", "signs": "agree"}, "clean": {"rev-vdW-DF2": 1.92, "r²SCAN+rVV10": 2.23, "optB88-vdW": 1.81, "RPBE": 4.03}}, "rise_from_the_clean_face_eV": {"rev-vdW-DF2": -0.77, "r²SCAN+rVV10": -0.48, "optB88-vdW": -0.79, "RPBE": -1.01, "range": "0.53 eV, 70% of their mean size (0.31 eV without RPBE)", "signs": "agree"}, "in_rev-vdW-DF2": {"bonded": "N to 1 B (×2)", "bonded_on_the_clean_face": "N to 1 Ru (×2)", "bonds_to_the_slab_Å": {"N5–B(l)": [1.51], "N11–B(l)": [1.53]}, "own_bonds_Å": {"C1–N5": 1.46, "N5–C6": 1.34, "C6–C7": 1.5, "C6–N11": 1.34, "N11–C12": 1.46}, "bader_charge_e": -0.73, "bader_charges_e": {"C1": 0.33, "N5": -1.38, "C6": 1.01, "C7": 0.03, "N11": -1.37, "C12": 0.34}, "work_function_eV": {"the_layer_alone": 5.21, "with_it": 3.99}, "structure_Å": "C1 0.00 0.00 3.21; H2 0.79 0.13 2.46; H3 0.31 -0.79 3.91; H4 -0.11 0.95 3.75; N5 -1.23 -0.36 2.50; C6 -2.36 -0.73 3.10; C7 -2.49 -0.78 4.59; H8 -2.62 -1.81 4.94; H9 -1.60 -0.36 5.08; H10 -3.36 -0.20 4.92; N11 -3.37 -1.06 2.28; C12 -4.66 -1.53 2.77; H13 -5.46 -0.88 2.38; H14 -4.71 -1.53 3.86; H15 -4.85 -2.55 2.41; B(l) -1.34 -0.36 0.99; B(l) -3.04 -0.92 0.80"}, "notes": ["Some of the clean face's values are from a cell of another width."], "run_times": ["a search for a fragment's layers with the learned potential PET-MAD (140 atoms): 4,195 s on 16 vCPUs (Intel Xeon).", "anneals by molecular dynamics, and relaxations with a learned potential, and not DFT (140 atoms): 106 s on one shared H100.", "relaxations with a learned potential, and not DFT, 2 runs (140 to 155 atoms): 2 to 22 s each on one shared H100.", "rev-vdW-DF2 relaxation of a slab in our DFT code, 9 runs (140 to 155 atoms): 233 to 1,125 s each on 16 vCPUs (AMD EPYC, Intel Xeon).", "rev-vdW-DF2 single point on a slab in our DFT code, with a search for lower electronic states, 5 runs (140 to 155 atoms): 142 to 1,783 s each on 16 vCPUs (Intel Xeon).", "a search for a fragment's poses with the learned potential PET-MAD (155 atoms): 1,403 s on 16 vCPUs (AMD EPYC).", "r²SCAN+rVV10 single point on a slab in our DFT code, with a search for lower electronic states, 2 runs (140 to 155 atoms): 735 to 761 s each on 16 vCPUs (Intel Xeon).", "optB88-vdW single point on a slab in our DFT code, with a search for lower electronic states, 2 runs (140 to 155 atoms): 152 to 220 s each on 16 vCPUs (Intel Xeon).", "RPBE single point on a slab in our DFT code, with a search for lower electronic states, 2 runs (140 to 155 atoms): 134 to 240 s each on 16 vCPUs (Intel Xeon).", "rev-vdW-DF2 force constants of an adsorbate by finite differences in our DFT code, 3 runs (155 atoms): 1,730 to 4,533 s each on 16 vCPUs (AMD EPYC, Intel Xeon)."]}